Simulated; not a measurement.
{"material": "amorphous La₀.₆Sc₀.₄O₁.₅ on SiGe", "family": "amorphous insulators on silicon, germanium and other cubic channels", "design": {"channel": "SiGe", "host": "La", "guest": "Sc", "share": 0.4, "nitrogen": 0}, "what": "one cell of amorphous La₀.₆Sc₀.₄O₁.₅", "formula": "La24Sc16O60", "method": "Quenched from the melt with the learned potential PET-MAD, which also gave the vibrations, and relaxed with its cell in r²SCAN (our DFT code). The gap with vibrations is from one snapshot, so its difference from the gap at rest is noisy. A gap is at Γ. It passes over one filled level for every 20 anions, and up to as many empty ones that are spread over fewer than ten atoms. The optical permittivity is from r²SCAN in VASP.", "check_against_measurements": {"summary": "This method failed its check, against internal photoemission from one group on 12 channels and photoemission from seven groups on silicon. Between channels, a change in the insulator's conduction edge over the channel's valence edge was 0.68 eV off (root mean square), where 0.5 was allowed and predicting no change gives 0.70. A change of insulator was 0.69 eV off for electrons, against 0.64, and 0.87 for holes, against 0.92. Without silica, both were about twice as far off as predicting no change. Against internal photoemission, the conduction edges of insulators other than silica lay 0.5 eV too low on silicon, on average, and 0.5 eV too high on germanium. Barriers for holes were 0.7 eV too high on average, and Al₂O₃'s and HfO₂'s on silicon 0.9 to 2.3 eV too high. Nine of the alloy channels weren't compared, SiGe among them. The channel's gap, which the barrier for electrons subtracts, is unchecked, as are the density, the permittivity and the bonds.", "properties": {}}, "caveats": ["By our own rule, a cell is partly crystallised if its cations' strongest Bragg peak is over half a perfect crystal's. Glassy ones have 0.15 to 0.4 of it, and some lie between.", "The hybrid's gaps of these glasses can miss those of real films by about 2 eV either way. Silica's is 9.9 eV against a measured 8.9 (Afanas'ev and Stesmans, 2000)."], "quench_ps": 13.8, "partly_crystallised": false, "density_g_cm3": 5.29, "optical_permittivity_zz": 4.123, "gap_ev": {"r2scan": 4.036, "hse06": 5.111, "dielectric_dependent_pbe0": 5.786, "dielectric_dependent_pbe0_with_vibrations": 5.618}, "cations": {"La": {"anions_around": 6.375, "median_bond_angstrom": 2.462}, "Sc": {"anions_around": 5.438, "median_bond_angstrom": 2.109}}, "largest_force_left_ev_angstrom": 0.039, "structure_from_learned_potential": {"lattice_angstrom": [[11.689, 0.0, 0.0], [0.0, 11.689, 0.0], [0.0, 0.0, 11.689]], "sites_fractional": [["La", 0.4318, 0.1767, 0.3352], ["O", 0.0747, 0.9924, 0.1336], ["O", 0.7061, 0.9428, 0.9058], ["Sc", 0.3685, 0.6496, 0.5844], ["La", 0.6543, 0.5995, 0.6631], ["La", 0.4195, 0.1289, 0.7283], ["Sc", 0.1201, 0.6693, 0.4904], ["La", 0.6844, 0.4011, 0.3524], ["O", 0.8341, 0.5308, 0.2979], ["O", 0.1365, 0.0153, 0.6352], ["O", 0.4695, 0.8158, 0.3167], ["La", 0.7397, 0.6262, 0.1339], ["O", 0.3028, 0.7101, 0.7385], ["Sc", 0.5741, 0.0017, 0.9919], ["O", 0.3122, 0.4553, 0.202], ["Sc", 0.2227, 0.8632, 0.6981], ["La", 0.9294, 0.3882, 0.6115], ["O", 0.441, 0.0976, 0.9327], ["La", 0.8431, 0.6862, 0.4246], ["Sc", 0.6934, 0.1836, 0.1778], ["O", 0.556, 0.9671, 0.4846], ["O", 0.7963, 0.9938, 0.4589], ["Sc", 0.5581, 0.8891, 0.6491], ["O", 0.8124, 0.741, 0.6201], ["Sc", 0.4606, 0.3926, 0.8129], ["La", 0.9714, 0.8461, 0.0178], ["O", 0.1946, 0.5145, 0.9509], ["O", 0.0162, 0.6567, 0.0939], ["Sc", 0.7913, 0.0764, 0.8412], ["La", 0.205, 0.6214, 0.138], ["La", 0.7262, 0.3598, 0.8947], ["O", 0.2887, 0.3038, 0.3972], ["Sc", 0.4689, 0.4766, 0.1437], ["O", 0.5518, 0.315, 0.1921], ["La", 0.1685, 0.1853, 0.5018], ["La", 0.9954, 0.43, 0.2762], ["O", 0.6627, 0.179, 0.9987], ["La", 0.9526, 0.9308, 0.5696], ["O", 0.4589, 0.5408, 0.7258], ["O", 0.8754, 0.0739, 0.6933], ["La", 0.8792, 0.158, 0.3755], ["O", 0.2311, 0.5387, 0.553], ["O", 0.2669, 0.7769, 0.5014], ["O", 0.8141, 0.0643, 0.1992], ["O", 0.789, 0.4787, 0.7396], ["Sc", 0.9457, 0.6655, 0.7025], ["La", 0.6573, 0.1479, 0.5609], ["O", 0.2571, 0.8243, 0.1542], ["O", 0.8964, 0.7151, 0.8635], ["O", 0.6034, 0.0405, 0.72], ["O", 0.5127, 0.7426, 0.5453], ["O", 0.0228, 0.5179, 0.7605], ["Sc", 0.2859, 0.4727, 0.3868], ["O", 0.6333, 0.6408, 0.9527], ["O", 0.5559, 0.0586, 0.159], ["La", 0.2646, 0.0109, 0.0236], ["La", 0.205, 0.4694, 0.7383], ["O", 0.7812, 0.3035, 0.5047], ["O", 0.8087, 0.4686, 0.0319], ["O", 0.5819, 0.5526, 0.2435], ["O", 0.1474, 0.5724, 0.3338], ["O", 0.0431, 0.0525, 0.4167], ["O", 0.0214, 0.7928, 0.4089], ["O", 0.9333, 0.0209, 0.9248], ["O", 0.6742, 0.5681, 0.4732], ["O", 0.5745, 0.2862, 0.7641], ["La", 0.0632, 0.1189, 0.7903], ["O", 0.4636, 0.1894, 0.5438], ["La", 0.4454, 0.6959, 0.8842], ["La", 0.1411, 0.9193, 0.3086], ["O", 0.0514, 0.3594, 0.0984], ["La", 0.6636, 0.945, 0.3132], ["O", 0.9742, 0.574, 0.5361], ["La", 0.9799, 0.5193, 0.9554], ["O", 0.3889, 0.9316, 0.6515], ["O", 0.0708, 0.7696, 0.6503], ["O", 0.317, 0.3089, 0.8025], ["Sc", 0.4221, 0.7953, 0.1555], ["O", 0.3404, 0.1873, 0.13], ["O", 0.697, 0.7512, 0.3097], ["Sc", 0.5529, 0.6654, 0.3838], ["O", 0.1422, 0.166, 0.9689], ["O", 0.826, 0.2938, 0.2325], ["O", 0.422, 0.5612, 0.4297], ["O", 0.5961, 0.7713, 0.7699], ["Sc", 0.7299, 0.7717, 0.8948], ["O", 0.4647, 0.3888, 0.9875], ["O", 0.877, 0.2363, 0.8833], ["La", 0.2348, 0.3307, 0.0287], ["O", 0.7924, 0.7979, 0.0605], ["O", 0.4639, 0.8683, 0.0091], ["La", 0.9616, 0.1627, 0.0702], ["O", 0.6459, 0.1715, 0.3523], ["O", 0.4083, 0.6403, 0.0865], ["O", 0.1973, 0.9401, 0.8542], ["Sc", 0.4881, 0.2217, 0.0506], ["O", 0.305, 0.0198, 0.3846], ["O", 0.0188, 0.304, 0.4274], ["Sc", 0.3973, 0.8938, 0.4629], ["O", 0.0991, 0.2875, 0.6688]]}, "structure_after_r2scan": {"lattice_angstrom": [[11.896, -0.013, 0.393], [-0.013, 11.364, -0.314], [0.393, -0.314, 11.662]], "sites_fractional": [["La", 0.426, 0.1631, 0.3012], ["O", 0.0669, 0.0047, 0.1704], ["O", 0.7251, 0.9321, 0.8907], ["Sc", 0.366, 0.637, 0.5783], ["La", 0.6384, 0.5746, 0.6538], ["La", 0.3632, 0.0924, 0.736], ["Sc", 0.1182, 0.6623, 0.5023], ["La", 0.6885, 0.3749, 0.3336], ["O", 0.8517, 0.5062, 0.2916], ["O", 0.1771, 0.0264, 0.6434], ["O", 0.4756, 0.8048, 0.3184], ["La", 0.76, 0.6163, 0.1423], ["O", 0.2775, 0.6912, 0.736], ["Sc", 0.5648, 0.9965, 0.911], ["O", 0.3433, 0.4738, 0.1828], ["Sc", 0.2088, 0.8504, 0.6984], ["La", 0.9221, 0.3662, 0.6193], ["O", 0.4259, 0.1083, 0.9184], ["La", 0.8435, 0.6641, 0.4337], ["Sc", 0.6811, 0.137, 0.1625], ["O", 0.5352, 0.973, 0.505], ["O", 0.7841, 0.0003, 0.4764], ["Sc", 0.5507, 0.8711, 0.6513], ["O", 0.8096, 0.7387, 0.6239], ["Sc", 0.4633, 0.3589, 0.7564], ["La", 0.9155, 0.9038, 0.0696], ["O", 0.2278, 0.5577, 0.954], ["O", 0.0368, 0.7306, 0.113], ["Sc", 0.8004, 0.0901, 0.8615], ["La", 0.2292, 0.6472, 0.1474], ["La", 0.7213, 0.4082, 0.888], ["O", 0.2913, 0.297, 0.3842], ["Sc", 0.4956, 0.5156, 0.099], ["O", 0.5664, 0.2789, 0.1767], ["La", 0.1688, 0.1757, 0.4976], ["La", 0.0261, 0.4377, 0.3123], ["O", 0.6533, 0.1497, 0.9823], ["La", 0.9308, 0.9191, 0.5787], ["O", 0.4377, 0.5235, 0.7079], ["O", 0.898, 0.0656, 0.7165], ["La", 0.8863, 0.1332, 0.3594], ["O", 0.2331, 0.5272, 0.5419], ["O", 0.2635, 0.7698, 0.5097], ["O", 0.7958, 0.0147, 0.208], ["O", 0.8048, 0.5161, 0.7297], ["Sc", 0.9233, 0.6544, 0.7194], ["La", 0.6379, 0.1581, 0.5721], ["O", 0.2845, 0.8629, 0.1595], ["O", 0.8819, 0.717, 0.8836], ["O", 0.5764, 0.0286, 0.7383], ["O", 0.5177, 0.727, 0.543], ["O", 0.0279, 0.527, 0.7754], ["Sc", 0.3032, 0.4686, 0.3672], ["O", 0.6388, 0.59, 0.9773], ["O", 0.5414, 0.0098, 0.1735], ["La", 0.2387, 0.0282, 0.0377], ["La", 0.2049, 0.4654, 0.7303], ["O", 0.7856, 0.2822, 0.493], ["O", 0.8585, 0.4654, 0.0215], ["O", 0.5961, 0.5366, 0.2278], ["O", 0.1693, 0.5799, 0.3331], ["O", 0.0346, 0.033, 0.4385], ["O", 0.017, 0.7742, 0.4198], ["O", 0.9241, 0.0685, 0.9603], ["O", 0.6719, 0.5456, 0.463], ["O", 0.6288, 0.353, 0.7219], ["La", 0.0687, 0.1237, 0.7986], ["O", 0.4535, 0.2297, 0.627], ["La", 0.4086, 0.6927, 0.8751], ["La", 0.1343, 0.9024, 0.3117], ["O", 0.0802, 0.4249, 0.1107], ["La", 0.6542, 0.9291, 0.3323], ["O", 0.9807, 0.5436, 0.5221], ["La", 0.016, 0.5821, 0.9717], ["O", 0.3841, 0.8947, 0.6652], ["O", 0.0574, 0.7658, 0.6568], ["O", 0.3027, 0.312, 0.8137], ["Sc", 0.4509, 0.8466, 0.1443], ["O", 0.3448, 0.1939, 0.124], ["O", 0.7096, 0.7354, 0.3226], ["Sc", 0.5589, 0.6506, 0.3763], ["O", 0.132, 0.1987, 0.9782], ["O", 0.8149, 0.2541, 0.2041], ["O", 0.4332, 0.544, 0.4278], ["O", 0.5851, 0.7499, 0.7784], ["Sc", 0.7147, 0.7572, 0.9106], ["O", 0.4862, 0.3851, 0.9581], ["O", 0.8624, 0.2656, 0.8601], ["La", 0.255, 0.3531, 0.0196], ["O", 0.7404, 0.7965, 0.0765], ["O", 0.4623, 0.8721, 0.9714], ["La", 0.9434, 0.2756, 0.0448], ["O", 0.6259, 0.1624, 0.3553], ["O", 0.4237, 0.6722, 0.0831], ["O", 0.1993, 0.9546, 0.8546], ["Sc", 0.4944, 0.2282, 0.0301], ["O", 0.3036, 0.0151, 0.3931], ["O", 0.02, 0.2829, 0.4266], ["Sc", 0.3897, 0.8874, 0.464], ["O", 0.0943, 0.2834, 0.6682]]}, "run_times": ["r²SCAN and HSE06 on the channel's crystal in our DFT code (8 atoms): 40 s on 16 vCPUs (AMD EPYC).", "melt, quench and vibrations of the glass with PET-MAD, 6 runs (100 atoms): 939 to 1,345 s each on 4 vCPUs (Intel Xeon).", "r²SCAN relaxation of the glass in our DFT code, 6 runs (100 atoms): 107 to 653 s each on 16 vCPUs (AMD EPYC, Intel Xeon).", "levels of the glass in our DFT code, once with HSE06 and twice with dielectric-dependent PBE0, 6 runs (100 atoms): 253 to 316 s each on 16 vCPUs (AMD EPYC).", "melt and quench of the insulator on the channel with PET-MAD, 10 runs (214 atoms): 508 to 1,032 s each on 16 vCPUs (AMD EPYC, Intel Xeon).", "r²SCAN relaxation of the stack in our DFT code, 10 runs (214 atoms): 209 to 1,281 s each on 16 vCPUs (AMD EPYC, Intel Xeon)."]}